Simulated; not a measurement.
{"formula": "RbNaGa2H8", "space_group": "R-3", "property": "band gap", "method": {"name": "HSE06, without phonons or spin–orbit coupling, but for the values that name the coupling", "program": "dft"}, "notes": ["HSE06's band edges were sought on its k-mesh, at points where the ground state's bands lie at or near their edges, and where its own levels pointed to a narrower gap. So a place that symmetry doesn't fix is usually taken from those bands, and is only rough.", "Coordinates of k are in the reciprocal axes of the conventional cell."], "structure": {"cell": {"a": 5.15, "c": 23.799}, "sites": [["Rb", "3a", 0, 0, 0], ["Na", "3b", 0, 0, 0.5], ["Ga", "6c", 0, 0, 0.2453], ["H", "6c", 0, 0, 0.3122], ["H", "18f", 0.0088, 0.2968, 0.775]], "relaxed_in": "r²SCAN", "starting_structure": "a calculated one from the Alexandria database"}, "values": {"band_gap_eV": 6.3, "gap_type": "indirect", "valence_top_at": "near k = (0, 0.17, 0.33)", "conduction_bottom_at": "zone-boundary point k = (0, 0.5, 1)", "least_direct_gap_eV": 6.5, "least_direct_gap_at": "near k = (0.01, 0.32, 1.21)", "band_gap_with_spin_orbit_eV": 6.3}, "ground_state": {"method": "r²SCAN", "program": "dft", "energy_above_hull_meV_per_atom": 5, "band_gap_eV": 5.63, "magnetic_order": "none"}, "notes_on_the_results": {"notes": ["Spin–orbit coupling doesn't change the gap in r²SCAN on this structure, and so is taken not to change HSE06's."], "on_the_method": {"known_error": "In our tests on 19 crystals other than halides to which it gave over 6 eV, HSE06 missed the measured gap, mostly an edge of absorption, by 0.65 eV on average, and was usually too narrow."}}, "run_times": {"this_property": ["HSE06 single point with band energies (12 atoms, 32 k-points, bands at 3 k-points): 12 s on 16 vCPUs (Intel Xeon).", "r²SCAN+SOC single point with band energies (12 atoms, 49 k-points, with a search for the band edges over many further k-points): 7 s on 16 vCPUs (Intel Xeon).", "Together these used 5.1 vCPU-minutes.", "Of these, the runs added for a study of the band edges with spin–orbit coupling (methods run: r²SCAN+SOC) used 1.9 vCPU-minutes.", "A calculation may also rest on runs that weren't added for it."]}}